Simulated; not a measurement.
{"formula": "V12MnSi3", "space_group": "Pmmm", "property": "magnetocrystalline anisotropy and orbital moments", "method": {"name": "r²SCAN with spin–orbit coupling, in the projected form, by second variation, summed by tetrahedra", "program": "dft", "known_error": "On 20 ferromagnetic metals in our tests, given their measured structures and orders, it had the measured easy direction for 16 and the anisotropy constant within a factor of two for 10, but another order can reverse its sign. r²SCAN has no unique form for spins that can tilt. On 60 random magnets with small cells, in the DFT code but with smearing, older PAW data and coarser k-meshes, the spin–orbit part in its multicollinear form, which we trust less, differed from the projected form's by a median of 21%, and had the other sign for 6. In the projected form, second variation came within 10% of self-consistent runs for 56 of the 58 of those that had both."}, "notes": ["The anisotropy is for 0 K, and includes the dipolar energy. We haven't tested the orbital moments against measurements.", "An element's sites are numbered as they come in the structure.", "The remaining notes are on the crystal's structure and ground state.", "r²SCAN can give a metal moments that are too large, or that the real one lacks, and can choose the wrong order."], "values": {"anisotropy_constant_MJ_per_m3": 0.014, "anisotropy_energy_meV_per_magnetic_atom": 0.018, "easy_axis": "b", "hard_axis": "a", "direction_is_clear_of_the_k_point_error": true, "spin_magnetisation_T": 0.06, "orbital_moments_μB": {"spins along b": {"V1": -0.004, "V2": -0.001, "V3": -0.003, "V4": -0.002, "V5": -0.004, "Mn": 0.004}, "spins along c": {"V1": -0.006, "V2": -0.002, "V3": -0.005, "V4": -0.001, "V5": -0.005, "Mn": 0.004}}}, "structure": {"cell": {"a": 4.675, "b": 4.669, "c": 9.362}, "sites": [["V", "2m", 0, 0.2524, 0], ["V", "2n", 0, 0.2472, 0.5], ["V", "2s", 0.5, 0, 0.1202], ["V", "2s", 0.5, 0, 0.3711], ["V", "4x", 0.2541, 0.5, 0.2485], ["Mn", "1f", 0.5, 0.5, 0], ["Si", "1h", 0.5, 0.5, 0.5], ["Si", "2q", 0, 0, 0.2512]], "relaxed_in": "r²SCAN", "starting_structure": "a calculated one from the Alexandria database"}, "ground_state": {"method": "r²SCAN", "program": "dft", "energy_above_hull_meV_per_atom": null, "magnetic_order": "ferrimagnetic"}, "notes_on_the_results": {"notes": ["Spin–orbit coupling is added to the collinear state by second variation. In r²SCAN the spin moments within atomic spheres are V1 0.29, V2 0.07, V3 0.25, V5 0.23, Mn −2.03 μB.", "The easiest direction is b. Spins along c cost 0.0183 meV per magnetic atom more, and along a, the hardest, 0.0326. The barrier between the first two is K = 0.0143 MJ/m³, to within about 0.0035 from the k-points and how they are summed.", "In meV per magnetic atom, the energy along c less that along b is made of +0.0183 from spin–orbit coupling in second variation with smearing, −0.0026 from removing the smearing and +0.0025 from the dipolar fields between the atoms (without a sample's shape). Half the change in each element's spin–orbit energy is V −0.0012, Mn +0.0201, Si −0.0004. That splits what two elements cause together equally between them, and would add up to the first part if second order were exact.", "Orbital moments are means over a site's atoms, projected on orthogonalised (Löwdin) atomic orbitals, in second variation, and positive where parallel to the atom's spin.", "The anisotropy field 2|K|/M would be 0.65 T and the hardness 2.44, but no field, magnetic hardness or energy product is given as a value where μ₀M is under 0.2 T.", "The dipolar part is summed over the spin density of the run without spin–orbit coupling. It leaves out each atom's field on itself, taking an atom to be all the points that lie nearest to it. With touching spheres as the atoms, it would be +0.0028 meV per magnetic atom, in place of +0.0025.", "In its projected form, r²SCAN sees the spin density only along the direction that is being tested, so a tilt of the spins away from that direction has no exchange field.", "The finest k-mesh has 1,728 points. The directions' energies are summed on it by tetrahedra, which have no smearing but converge more slowly with the k-mesh. The density, the spin and orbital moments and the elements' shares have a Gaussian smearing of 0.1 eV. The PAW data and the cutoff, of 528 eV, are the defaults of the DFT code.", "The remaining notes are on the crystal's structure and ground state.", "The energy above the hull isn't given."]}, "run_times": {"this_property": ["r²SCAN single point (16 atoms, 216 k-points, spin-polarised): 53 s on 8 vCPUs (Intel Xeon).", "NumPy and SciPy, dipolar sum over the spin density: 8 s on 8 vCPUs (Intel Xeon).", "r²SCAN single point with force-theorem magnetic anisotropy, continued from the converged state (16 atoms, 216 k-points, 1,728-point k-mesh for the non-self-consistent bands, spin-polarised): 4.2 min on 8 vCPUs (Intel Xeon).", "Together these used 42 vCPU-minutes."]}}